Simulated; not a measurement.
{"formula": "Tb2Au2Sn", "space_group": "P4/mbm", "property": "orbital make-up of the electronic states", "method": {"name": "r²SCAN, with Löwdin's projections of the states", "program": "our DFT code", "known_error": "In our tests on 61 crystals, our DFT code and VASP agreed within 0.05 eV on a centre and 1 point on a share nine times in ten, but another choice of orbitals often changes a share by 10 to 60% of itself, and typically moves a centre by 0.1 eV, or by 0.3 for an early metal's d and 0.7 for a metal's p."}, "notes": ["Our DFT code projects the states on free atoms' orbitals, made orthogonal by Löwdin's method, and our own script averages over energy, so counts and shares are approximate.", "A shell's centre is the mean energy of the middle 80% of its filled states, over all its element's atoms, and its marks are the means around their 10% and 90% points. Its count includes its share of the bonds, so a formally empty shell has one too.", "Energies are from the Fermi level, and states are counted down to −12 eV, or −17 for Tb 5d, Sn 5s and Sn 5p. A shell may have gaps between its marks, so its centre is a mean and needn't be a level. Weight in a distant band can pull a mark far out, and the centre too.", "Densities of states are of both spins, and are converged to about 5%, except beside narrow peaks and in dips. Those at the Fermi level are averaged over about 0.1 eV, so beside a steep edge they take in its tail.", "The rest of the states lies in shells that aren't named, such as most elements' outer s, or in no orbital, as between the atoms. Most metals' empty p shells aren't projected on, so their neighbours' counts and shares take in part of that weight.", "The d shell of Tb is wide enough to take in part of the neighbours' states, so its weight in the filled states and at the Fermi level can be too high.", "These states are calculated without spin–orbit coupling, which would split Au 5d and Sn 5p.", "The remaining notes are on the crystal's structure and ground state.", "Tb is calculated as trivalent, with its 4f electrons held in the core, so their moment and levels are left out. Its PAW file is pslibrary's, regenerated with an added f projector that was set by agreement with VASP.", "The ground state's values with spin–orbit coupling are our DFT code's without it, plus the changes that VASP finds in r²SCAN, since our DFT code can't add it with our PAW files that hold 4f electrons in the core."], "structure": {"cell": {"a": 7.87, "c": 3.787}, "sites": [["Tb", "4g", 0.1706, 0.6706, 0], ["Au", "4h", 0.3727, 0.8727, 0.5], ["Sn", "2b", 0, 0, 0.5]], "relaxed_in": "r²SCAN", "starting_structure": "a calculated one from the Materials Project"}, "values": {"filled_shells": {"Tb 5d": {"electrons_per_atom": 2.2, "centre_eV": -2.86, "lower_mark_eV": -6.5, "upper_mark_eV": -0.3}, "Au 5d": {"electrons_per_atom": 9.5, "centre_eV": -5.32, "lower_mark_eV": -6.2, "upper_mark_eV": -4.3}, "Sn 5s": {"electrons_per_atom": 1.5, "centre_eV": -7.51, "lower_mark_eV": -8.9, "upper_mark_eV": -3.2}, "Sn 5p": {"electrons_per_atom": 3.0, "centre_eV": -2.68, "lower_mark_eV": -5.8, "upper_mark_eV": -0.7}}, "states_at_the_fermi_level_per_eV_per_atom": 0.39, "mean_states_per_eV_per_atom_in_ranges_from_the_fermi_level": {"−1.5 to 0 eV": 0.5, "−0.3 to 0 eV": 0.43, "0 to 0.3 eV": 0.38, "0 to 1.5 eV": 0.57}, "shares_at_the_fermi_level_percent": {"Tb 5d": 53, "Sn 5p": 15, "Au 5d": 4, "Sn 5s": 1, "the rest": 26}, "states_at_the_fermi_level_per_eV_per_atom_of_its_element": {"Tb 5d": 0.51, "Au 5d": 0.042, "Sn 5s": 0.028, "Sn 5p": 0.28}}, "ground_state": {"method": "r²SCAN", "program": "our DFT code", "energy_above_hull_meV_per_atom": 41, "magnetic_order_without_4f_moments": "none"}, "notes_on_the_results": {"notes": ["Within 1.5 eV of the Fermi level the density of states, per eV and atom and averaged over about 0.1 eV, is highest (0.90) at +1.20 eV. Within 1.5 eV of the Fermi level it is lowest (0.37) at +0.10 eV."]}, "run_times": {"this_property": ["Our DFT code, r²SCAN single point with density of states (10 atoms, 225 k-points, 1,377-point k-mesh for the density of states): 19 s on 16 vCPUs (AMD EPYC)."]}}